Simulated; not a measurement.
{"formula": "CaFe3Ti4O12", "space_group": "Im-3", "property": "refractive index and optical absorption", "method": {"name": "r²SCAN+U by independent particles, moved to HSE06's gap, without excitons, local fields, phonons or spin–orbit coupling", "program": "dft", "known_error": "We have no test on magnets, and in our tests on 54 other crystals with direct gaps over 1.2 eV, it missed the refractive index measured below the gap by 3% on average."}, "notes": ["In a magnet one shift for all transitions is crude, and those within an ion's own shell, which colour many such crystals, are missing.", "The onsets share the error of HSE06's gap. In our tests on 44 magnetic insulators of 3d metals, HSE06 missed the measured gap, mostly an edge of absorption, by 0.7 eV on average, and was usually too wide.", "The remaining notes are on the crystal's structure and ground state.", "The measured crystal that matches it was made under high pressure, and may be only metastable at normal pressure.", "In our tests on oxides, the gap in r²SCAN with a U missed measured ones by 0.5 eV on average, and was about as often too wide as too narrow.", "r²SCAN+U can choose the wrong magnetic order, or give one to a crystal that really has none."], "caution": "Some of these results are doubtful; see the notes after them.", "structure": {"cell": {"a": 7.48}, "sites": [["Ca", "2a", 0, 0, 0], ["Fe", "6b", 0, 0.5, 0.5], ["Ti", "8c", 0.25, 0.25, 0.25], ["O", "24g", 0, 0.1883, 0.2985]], "relaxed_in": "r²SCAN+U (U = 2.5 eV on Fe and 1.4 eV on Ti)", "starting_structure": "a measured one from the Crystallography Open Database"}, "values": {"refractive_index_at_long_wavelengths": 2.43, "electronic_permittivity": 5.89, "refractive_index_at_589_nm": 2.65, "abbe_number": null, "onset_of_direct_absorption_at_1_per_μm_eV": 2.34, "onset_above_band_gap_eV": 0.32, "onset_of_direct_absorption_at_10_per_μm_eV": 2.77, "direct_absorption_at_589_nm_per_μm": 0.0064, "efficiency_of_an_ideal_solar_cell_0.5_μm_thick_by_direct_absorption_percent": 13.7}, "ground_state": {"method": "r²SCAN+U", "program": "dft", "energy_above_hull_meV_per_atom": 29, "magnetic_order": "ferromagnetic", "kind_of_order_is_decided_in_this_method": false}, "notes_on_the_results": {"notes": ["Every transition is moved up by 0.44 eV, which makes the least direct gap 2.04 eV, as in HSE06. The band gap in HSE06 is 2.02 eV, and without a phonon or the flip of a spin nothing is absorbed between the two.", "The transition across r²SCAN+U's least direct gap, at H, is forbidden or nearly so: its Kane energy 2|p|²/m is under 0.01 eV. The first transition at that point whose mean Kane energy is 1 eV or more lies 0.39 eV higher.", "Direct absorption that is under 1 per μm, but can still matter in a thick piece, begins at the least direct gap of 2.04 eV.", "Up to 9 eV, the mean ε₂, smoothed, has peaks of 8.2 at 5.1 eV and 5.6 at 7.4 eV.", "Light of 589 nm lies above the direct gap, so the index there is the real part of a complex one, which we haven't tested and which can change fast with the wavelength. The index rises by 0.2907 from 656 to 486 nm, for an Abbe number of 5.7, which doesn't count, since the crystal absorbs at or near those wavelengths.", "Sunlight (AM1.5G) offers 14.2 mA/cm² above the band gap of 2.02 eV, of which a film 500 nm thick on a mirror, with no reflection at its front, absorbs 8.7. With only the radiative loss of a perfect absorber with that gap, a film's efficiency would be 13.7%.", "The remaining notes are on the crystal's structure and ground state.", "The magnetic order is undecided, since the lowest states are too close to rank with confidence.", "The gap depends on the order: in r²SCAN+U and on the same k-points, another state, with opposed spins and no net moment, has a gap that is 0.12 eV wider."]}, "run_times": {"this_property": ["HSE06 single point, 2 runs (20 atoms, 32 k-points, spin-polarised): 32 to 60 s each on 16 vCPUs.", "PBEsol+U single point, 2 runs (20 atoms, 3×3×3 k-mesh, spin-polarised): 5 to 8 s each on 4 vCPUs.", "PBEsol+U search for the lowest filling of the orbitals (20 atoms, 3×3×3 k-mesh, spin-polarised, light settings): 47 s on 4 vCPUs (Intel Xeon 6975P-C).", "r²SCAN+U single point with independent-particle optics, 2 runs (20 atoms, 6×6×6 k-mesh, spin-polarised): 36 s (1 k-point for the optics, 67 empty bands) and 7.8 min (91 empty bands) on 4 vCPUs (AMD EPYC).", "Together these used 62 vCPU-minutes."]}}